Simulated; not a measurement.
{"formula": "Pb2CuCl6", "space_group": "P2_1/c", "property": "relaxed structure and formation energy", "method": {"name": "r²SCAN+rVV10", "program": "dft"}, "notes": ["A learned potential took the relaxation's first steps, and DFT finished it. No distortion of lower symmetry was looked for, except any that an order of spins or orbitals brings, so the crystal may be unstable against one.", "The values with spin–orbit coupling rest on a further run, with no atom moved and the spins started along c. All the others leave it out. In our tests on four compounds of Pb, formation energies lay 0.12 eV per atom below measured enthalpies on average without the coupling, and 0.03 below with it.", "The hull is built from a list of measured and predicted phases of these elements, in the same method. Most of those were relaxed by a learned potential and then loosely by DFT, which in a few left the potential's cell as it was.", "In our tests the cohesive energies of 22 transition metals missed by 0.4 eV per atom on average, and a compound carries its elements' errors in proportion.", "Without spin–orbit coupling, which lowers free atoms of Tl, Pb, Bi and Po, the cohesive energy is too high.", "A label such as Cl1 counts that element's sites, in the structure's order.", "The formation energy is relative to fcc Pb, fcc Cu and Cl₂ molecules.", "Our list of phases has no other structure of this formula, so none was compared.", "r²SCAN binds monovalent Cu in halides too weakly against divalent Cu and the metal, by 0.3 to 0.5 eV for each Cu atom in our tests against measurement. So it makes the real CuCl, CuBr and CuI unstable, and halides with less Cu too stable.", "Without a U, the gap in r²SCAN+rVV10 of a compound with moments on an open d shell can be several times too narrow.", "r²SCAN+rVV10 can choose the wrong magnetic order, or give one to a crystal that really has none."], "caution": "Some of these results are doubtful; see the notes after them.", "structure": {"cell": {"a": 6.25, "b": 7.783, "c": 10.886, "beta": 123.57}, "sites": [["Pb", "4e", 0.2705, 0.1075, 0.7305], ["Cu", "2a", 0, 0, 0], ["Cl", "4e", 0.1372, 0.0234, 0.242], ["Cl", "4e", 0.2215, 0.677, 0.052], ["Cl", "4e", 0.3605, 0.1519, 0.0483]], "relaxed_in": "r²SCAN+rVV10", "before_relaxation": {"source": "a calculated one from the Alexandria database", "space_group": "P2_1/c", "cell": {"a": 6.546, "b": 8.122, "c": 11.056, "beta": 123.87}, "sites": [["Pb", "4e", 0.2465, 0.107, 0.7209], ["Cu", "2a", 0, 0, 0], ["Cl", "4e", 0.1183, 0.0326, 0.2374], ["Cl", "4e", 0.2159, 0.6655, 0.0524], ["Cl", "4e", 0.351, 0.1392, 0.0543]]}}, "values": {"formation_energy_eV_per_atom": -1.231, "energy_above_hull_meV_per_atom": 13, "cohesive_energy_eV_per_atom": 3.25, "band_gap_eV": 1.08, "gap_is_direct": false, "least_direct_gap_eV": 1.12, "density_g_per_cm3": 5.2, "volume_Å3_per_atom": 24.51, "magnetic_order": "ferromagnetic", "kind_of_order_is_decided_in_this_method": false, "net_moment_μB_per_formula_unit": 1.0, "formation_energy_with_spin_orbit_eV_per_atom": -1.159, "band_gap_with_spin_orbit_eV": 1.07, "dimensions_of_bonding": 3, "is_polar": false, "nearest_neighbours_Å": {"Cu–Cl": 2.28, "Pb–Cl": 2.85}, "neighbours": {"Pb": "8 Cl at 2.85 to 3.20 Å [1 more Cl at 3.69 Å]", "Cu": "6 Cl (2 at 2.28, 2 at 2.33 and 2 at 2.77 Å) [CuCl₆ octahedron, uneven bonds, angles 84 to 96°]", "Cl1": "1 Cu at 2.28 Å and 2 Pb at 2.91 and 3.01 Å", "Cl2": "1 Cu at 2.77 Å and 3 Pb (1 at 2.85, 1 at 2.96 and 1 at 3.19 Å)", "Cl3": "1 Cu at 2.33 Å and 3 Pb (1 at 3.00, 1 at 3.01 and 1 at 3.20 Å)"}, "shortest_distances_of_other_pairs_Å": {"Pb–Cu": 3.71}, "lowest_mixture_of_other_formulas": [{"formula": "PbCl2", "space_group": "Pnma", "share_of_atoms": 0.667, "formation_energy_eV_per_atom": -1.464, "structure_is_from": "the Materials Project"}, {"formula": "CuCl2", "space_group": "C2/m", "share_of_atoms": 0.333, "formation_energy_eV_per_atom": -0.804, "structure_is_from": "the Materials Project"}], "energy_above_that_mixture_meV_per_atom": 13}, "notes_on_the_results": {"notes": ["The lowest orders that were compared lie within 1 meV per magnetic atom of each other, so in this method the crystal would order only below about 10 K, if at all, unless other pairs of spins couple more strongly.", "Through its 8 Cl, Pb shares a face with 1 Cu, edges with 4 Pb and 2 Cu, and corners with 6 Pb and 1 Cu. Through its 6 Cl, Cu shares faces with 2 Pb, edges with 4 Pb, and corners with 2 Pb.", "The relaxed crystal is itself among the listed phases, one from Alexandria.", "The magnetic order is undecided, since the lowest states are too close to rank with confidence.", "The gap depends on the order: in r²SCAN+rVV10 and on the same k-points, another state, with opposed spins and no net moment, has a gap that is 0.06 eV wider.", "The band gap is indirect, from a point near k = (0, 0.27, 0) to the zone-boundary point k = (0.5, 0, 0). Both edges of the gap belong to the minority spin. The least direct gap within one spin lies at a point near k = (0, 0.25, 0). Here k is in the reciprocal axes of the conventional cell."], "on_the_method": {"known_error": "On compounds with a large volume per atom in our tests, it missed measured formation enthalpies by 0.06 eV per atom and volumes by 1.7% on average. Its competing phases and elements may have used any of our builds. Put on one zero, their energies agreed within 0.13 meV per atom in nine of ten, but about one magnetic run in fifty ended in another state."}}, "run_times": {"relaxation_and_ground_state": ["The learned potential PET-MAD, first guess at the structure, which DFT may not use (18 atoms): 19 s on 4 vCPUs (AMD EPYC).", "r²SCAN+rVV10 single point, 9 runs (spin-polarised): from 5 s (18 atoms, 24 k-points, light settings) to 18 s (18 atoms, 24 k-points) on 16 vCPUs (Intel Xeon), summing to 1.8 min.", "r²SCAN+rVV10 single point (18 atoms, 24 k-points, light settings): 20 s on 4 vCPUs (Intel Xeon).", "r²SCAN+rVV10 relaxation, 4 runs (spin-polarised): from 27 s (18 atoms, 96 k-points, 2 steps) to 79 s (36 atoms, 48 k-points, 2 steps) on 16 vCPUs (Intel Xeon), summing to 2.7 min.", "r²SCAN+rVV10 single point with band energies, 3 runs (18 atoms, spin-polarised): from 16 s (16 k-points, bands at 21 k-points) to 72 s (96 k-points, bands at 39 k-points) on 16 vCPUs (Intel Xeon), summing to 2.3 min.", "r²SCAN+rVV10+SOC single point with band energies (18 atoms, 16 k-points, bands at 21 k-points): 43 s on 16 vCPUs (Intel Xeon).", "Together these used 2.1 vCPU-hours."]}}